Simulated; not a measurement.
{"formula": "Na3Co(CO3)2Cl", "space_group": "Fd-3", "property": "phonon spectrum", "method": {"name": "harmonic phonons by finite displacements in r²SCAN+U", "program": "The DFT code for the forces and phonopy 4.13 for the interpolation, with our own scripts for the force constants and sums", "known_error": "In our tests of r²SCAN on magnetic insulators, mostly with a U, the highest optical frequency at Γ, without any longitudinal shift, was typically 1% from the measured one and at worst 35% (17 crystals), and the entropy, which lacks the spins' part, up to 22% too low (4)."}, "notes": ["The force constants are from frozen waves at 3 distinct wavevectors, on a superlattice that is at least 19 Å across.", "The LO–TO splitting is from Born charges and ε∞ found by perturbation theory with PBEsol+U, on the crystal as relaxed in PBEsol+U, with a U of 3.32 eV on Co, so the longitudinal modes and the highest frequency are less sure than the rest.", "The sums over the modes are given whether or not the crystal survives to each temperature, and leave out anharmonicity, thermal expansion and the spins' part.", "An instability between the calculated wavevectors could be missed, as could a weak one to a uniform strain.", "The Debye temperature is that of a Debye spectrum with the same mean frequency, and can lie far from the usual one, which rests on the sound waves.", "The dispersion's lines are in the reciprocal axes of the conventional cell, and run from Γ up to the wave that doubles the primitive cell. A point with * is interpolated, which is least sure for the lowest branches, and can make a real mode imaginary. At ζ = 0 the longitudinal modes have their shift for that direction. Only the lowest and the highest modes are listed, and … stands for the rest.", "The remaining notes are on the crystal's structure and ground state.", "In our tests on oxides, the gap in r²SCAN with a U missed measured ones by 0.5 eV on average, and was about as often too wide as too narrow.", "r²SCAN+U can choose the wrong magnetic order, or give one to a crystal that really has none."], "caution": "The crystal's structure or ground state is in some doubt; see the notes after the results.", "values": {"has_imaginary_modes": false, "highest_frequency_cm-1": 1546, "optical_frequencies_at_gamma_cm-1": [60, 60, 60, 93, 93, 93, 107, 111, 111, 117, 117, 117, 121, 121, 121, 122, 122, 122, 128, 128, 136, 142, 142, 142, 146, 146, 146, 150, 150, 150, 159, 159, 159, 166, 166, 166, 169, 172, 172, 175, 175, 175, 176, 176, 176, 188, 188, 191, 191, 191, 194, 194, 194, 199, 199, 199, 206, 206, 206, 206, 206, 215, 215, 215, 219, 219, 219, 222, 224, 224, 224, 231, 241, 241, 241, 244, 244, 245, 252, 252, 253, 253, 253, 258, 258, 258, 273, 273, 273, 283, 283, 283, 295, 298, 298, 298, 301, 301, 317, 318, 318, 318, 320, 320, 320, 698, 698, 698, 707, 707, 707, 707, 707, 707, 707, 711, 711, 711, 712, 712, 712, 858, 858, 858, 859, 859, 859, 871, 872, 1096, 1096, 1096, 1096, 1100, 1100, 1100, 1105, 1397, 1397, 1397, 1406, 1406, 1421, 1421, 1421, 1436, 1436, 1436, 1460, 1460, 1541, 1541, 1541], "frequencies_at_zone_boundary_cm-1": {"L": [52, 52, 62, 62, 72, 83, 83, 94, 98, 98, 103, 103, 110, 115, 115, 119, 119, 119, 124, 126, 129, 129, 132, 137, 137, 144, 144, 146, 148, 150, 150, 151, 151, 157, 158, 158, 159, 159, 169, 170, 171, 173, 173, 176, 176, 178, 180, 180, 182, 182, 189, 189, 189, 194, 194, 195, 200, 200, 203, 203, 204, 212, 212, 212, 212, 216, 216, 219, 224, 224, 227, 227, 227, 231, 238, 241, 241, 241, 241, 248, 250, 250, 250, 252, 254, 254, 261, 262, 262, 269, 269, 278, 286, 286, 293, 294, 296, 300, 300, 301, 301, 309, 309, 316, 319, 319, 328, 348, 701, 701, 701, 703, 703, 706, 707, 707, 708, 708, 708, 710, 710, 713, 713, 714, 858, 858, 858, 859, 859, 862, 871, 871, 1095, 1098, 1098, 1098, 1098, 1098, 1102, 1103, 1396, 1400, 1400, 1414, 1414, 1428, 1428, 1430, 1430, 1433, 1457, 1457, 1502, 1535, 1535, 1545], "X": [59, 59, 78, 78, 79, 79, 87, 87, 93, 93, 98, 98, 105, 105, 117, 117, 120, 120, 122, 122, 130, 130, 139, 139, 141, 141, 147, 147, 150, 150, 152, 152, 156, 156, 159, 159, 161, 161, 168, 168, 170, 170, 173, 173, 175, 175, 180, 180, 182, 182, 186, 186, 188, 188, 195, 195, 197, 197, 205, 205, 207, 207, 210, 210, 219, 219, 219, 219, 224, 224, 225, 225, 233, 233, 240, 240, 244, 244, 246, 246, 246, 246, 253, 253, 254, 254, 261, 261, 265, 265, 272, 272, 285, 285, 293, 293, 298, 298, 299, 299, 307, 307, 310, 310, 326, 326, 332, 332, 701, 701, 703, 703, 704, 704, 707, 707, 707, 707, 708, 708, 711, 711, 715, 715, 858, 858, 859, 859, 860, 860, 871, 871, 1096, 1096, 1097, 1097, 1100, 1100, 1101, 1101, 1400, 1400, 1410, 1410, 1423, 1423, 1428, 1428, 1439, 1439, 1450, 1450, 1515, 1515, 1539, 1539]}, "dispersion_cm-1": {"(ζ, 0, 0)": {"ζ = 0": [0, 0, 0, 60, 60, 61, 93, 93, 93, 107, 111, 111, 117, 117, 117, 121, 121, 122, 122, 122, 122, 128, 128, 136, 142, 142, "…", 1430, 1436, 1436, 1460, 1460, 1507, 1541, 1541, 1541], "ζ = 1/2*": [40, 40, 63, 63, 66, 73, 89, 89, 92, 100, 102, 106, 110, 112, 115, "…", 1459, 1507, 1533, 1540, 1540], "ζ = 1": [59, 59, 78, 78, 79, 79, 87, 87, 93, 93, 98, 98, 105, 105, 117, 117, 120, 120, 122, 122, 130, 130, 139, 139, 141, 141, 147, 147, 150, 150, "…", 1428, 1428, 1439, 1439, 1450, 1450, 1515, 1515, 1539, 1539]}, "(ζ, ζ, 0)": {"ζ = 0": [0, 0, 0, 60, 60, 61, 93, 93, 93, 107, 111, 111, 117, 117, 117, 121, 121, 122, 122, 122, 122, 128, 128, 136, 142, 142, "…", 1430, 1436, 1436, 1460, 1460, 1507, 1541, 1541, 1541], "ζ = 1/2*": [48, 55, 64, 68, 75, 77, 84, 93, 97, 98, 99, 106, 108, 109, 113, "…", 1457, 1504, 1530, 1536, 1546], "ζ = 1": [59, 59, 78, 78, 79, 79, 87, 87, 93, 93, 98, 98, 105, 105, 117, 117, 120, 120, 122, 122, 130, 130, 139, 139, 141, 141, 147, 147, 150, 150, "…", 1428, 1428, 1439, 1439, 1450, 1450, 1515, 1515, 1539, 1539]}, "(ζ, ζ, ζ)": {"ζ = 0": [0, 0, 0, 60, 60, 61, 93, 93, 93, 107, 111, 111, 117, 117, 117, 121, 121, 122, 122, 122, 122, 128, 128, 136, 142, 142, "…", 1430, 1436, 1436, 1460, 1460, 1507, 1541, 1541, 1541], "ζ = 1/4*": [31, 31, 59, 64, 64, 68, 88, 88, 94, 103, 105, 105, 115, 116, 116, 119, 119, 121, 124, 127, 127, 132, "…", 1435, 1435, 1458, 1458, 1504, 1538, 1538, 1543], "ζ = 1/2": [52, 52, 62, 62, 72, 83, 83, 94, 97, 98, 103, 103, 110, 115, 115, 119, 119, 119, 124, 126, 129, 129, "…", 1433, 1457, 1457, 1502, 1535, 1535, 1545]}}, "density_of_states": {"bin_width_cm-1": 100, "percent_of_modes": [7, 31, 26, 6, 0, 0, 0, 10, 5, 0, 4, 2, 0, 1, 7, 3]}, "mean_frequency_cm-1": 457, "mean_frequency_by_element_cm-1": {"Na": 185, "Co": 199, "C": 1007, "O": 508, "Cl": 130}, "debye_temperature_of_the_mean_frequency_K": 877, "widest_gap_cm-1": 348, "branch_groups": [{"branches": 108, "range_cm-1": [0, 350], "kinetic_energy_percent": {"O": 40, "Na": 33, "Cl": 11, "Co": 11}}, {"branches": 16, "range_cm-1": [698, 715], "kinetic_energy_percent": {"O": 92}}, {"branches": 6, "range_cm-1": [858, 862], "kinetic_energy_percent": {"C": 78, "O": 22}}, {"branches": 2, "range_cm-1": [871, 872], "kinetic_energy_percent": {"C": 77, "O": 22}}, {"branches": 8, "range_cm-1": [1095, 1105], "kinetic_energy_percent": {"O": 100}}, {"branches": 12, "range_cm-1": [1396, 1460], "kinetic_energy_percent": {"C": 73, "O": 27}}, {"branches": 4, "range_cm-1": [1502, 1546], "kinetic_energy_percent": {"C": 71, "O": 29}}], "zero_point_energy_meV_per_atom": 85.1, "vibrational_free_energy_meV_per_atom": {"50 K": 85, "100 K": 83, "200 K": 73, "298 K": 55, "600 K": -34, "1000 K": -203}, "vibrational_entropy_J_per_K_mol_atoms": {"50 K": 1.4, "100 K": 5.7, "200 K": 14.3, "298 K": 20.8, "600 K": 34.6, "1000 K": 46.2}, "isochoric_heat_capacity_J_per_K_mol_atoms": {"50 K": 3.4, "100 K": 9.5, "200 K": 15.0, "298 K": 17.6, "600 K": 21.6, "1000 K": 23.5}, "isochoric_specific_heat_at_298_K_J_per_g_K": 0.808, "mean_on_site_force_constant_N_per_m": {"Na": 51, "Co": 170, "C": 884, "O": 390, "Cl": 40}, "rms_displacement_along_one_axis_at_298_K_Å": {"Na": 0.12, "Co": 0.087, "C": 0.084, "O": 0.105, "Cl": 0.142}, "rms_displacement_along_one_axis_at_0_K_Å": {"Na": 0.067, "Co": 0.043, "C": 0.051, "O": 0.062, "Cl": 0.066}}, "structure": {"origin_choice": 2, "cell": {"a": 13.982}, "sites": [["Na", "48f", 0.4011, 0.125, 0.125], ["Co", "16c", 0, 0, 0], ["C", "32e", 0.2177, 0.2177, 0.2177], ["O", "96g", 0.0172, 0.1025, 0.2753], ["Cl", "16d", 0.5, 0.5, 0.5]], "relaxed_in": "r²SCAN+U (U = 2.3 eV on Co)", "starting_structure": "a measured one from the Crystallography Open Database"}, "ground_state": {"method": "r²SCAN+U", "program": "dft", "energy_above_hull_meV_per_atom": 0, "magnetic_order": "ferromagnetic", "kind_of_order_is_decided_in_this_method": false}, "notes_on_the_results": {"notes": ["The optical frequencies at Γ are without the shift of the longitudinal modes, which takes none above the highest.", "The zone's boundary is listed only where a wave doubles the cell. The softest mode there has 38% of its kinetic energy on O, 26% on Co and 22% on Na, and moves the atoms mostly across the wavevector. Cl moves furthest.", "The forces are those of its calculated ferromagnetic order at 0 K.", "The remaining notes are on the crystal's structure and ground state.", "The magnetic order is undecided, since the lowest states are too close to rank with confidence."]}, "run_times": {"this_property": ["r²SCAN+U single point, 63 runs (spin-polarised): from 23 s (52 atoms, 32 k-points) to 7.3 min (104 atoms, 16 k-points) on 16 vCPUs, summing to 4.3 h.", "PBEsol+U single point, 2 runs (52 atoms, 16 k-points, spin-polarised): 27 to 49 s each on 4 vCPUs (AMD EPYC).", "PBEsol+U single point, 2 runs (52 atoms, 16 k-points, spin-polarised): 26 to 28 s each on 16 vCPUs (AMD EPYC).", "PBEsol+U search for the lowest filling of the orbitals, 2 runs (52 atoms, spin-polarised, light settings): 5.5 min (2×2×2 k-mesh) and 5.5 min (6 k-points) on 16 vCPUs (AMD EPYC).", "PBEsol+U relaxation, 4 runs (52 atoms, spin-polarised): from 24 s (16 k-points, 6 steps) to 66 s (4×4×4 k-mesh, 2 steps) on 16 vCPUs (AMD EPYC), summing to 2.9 min.", "PBEsol+U single point with band energies, 2 runs (52 atoms, 4×4×4 k-mesh, spin-polarised): 76 s (bands at 30 k-points) and 87 s (bands at 60 k-points) on 16 vCPUs (AMD EPYC).", "PBEsol+U DFPT permittivity and Born charges with their ground state (52 atoms, 3×3×3 k-mesh, further k-points of its own for the field's response, spin-polarised): 10 min on 16 vCPUs (AMD EPYC).", "phonopy, phonon spectrum and thermal properties from given force constants (52 atoms): 11 s on 4 vCPUs (AMD EPYC).", "phonopy, phonon density of states from given force constants (52 atoms): 4 s on 4 vCPUs (AMD EPYC).", "phonopy, phonon dispersion from given force constants (52 atoms): 3 s on 4 vCPUs (AMD EPYC).", "Together these used 76 vCPU-hours."]}}